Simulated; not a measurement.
{"formula": "Y2ScSbO7", "space_group": "Imma", "property": "shifts of the vibrations at Γ with pressure", "method": {"name": "harmonic modes at Γ, from force constants by perturbation theory in r²SCAN, in cells with 2% less and more volume, with the shape and atoms relaxed", "program": "The DFT code, with our own scripts for the modes and their slopes", "known_error": "In our tests on 14 insulators without moments, half of 62 measured slopes, all under 10 cm⁻¹ per GPa, were met within 0.4, and nine in ten within 1.1."}, "notes": ["A Grüneisen parameter is −d ln ν/d ln V, and a slope is that times the frequency over the bulk modulus, both at zero pressure and 0 K.", "In our tests, two codes' Grüneisen parameters differed by up to 0.15 for lines above 170 cm⁻¹, and mostly by up to 0.4 for those from 90 to 150, and none under 90 was compared. For a line near 90 cm⁻¹ that pressure softens fast, they were −5.9 and −4.4.", "Polar modes are taken at their transverse frequencies.", "The values leave out spin–orbit coupling.", "The remaining notes are on the crystal's structure and ground state.", "The gap in r²SCAN is typically 20 to 30% too narrow, by our tests."], "values": {"highest_mode_slope_cm-1_per_GPa": 5.1, "highest_mode_gruneisen_parameter": 1.12, "least_gruneisen_parameter_of_modes_from_50_cm-1": 0.3, "modes": [{"frequency_cm-1": 67, "symmetry": "B3u", "allowed_in": "infrared", "gruneisen_parameter": 11.2, "slope_cm-1_per_GPa": 4.2, "kinetic_energy_and_motion": "Y 98%"}, {"frequency_cm-1": 74, "symmetry": "B2u", "allowed_in": "infrared", "gruneisen_parameter": 8.7, "slope_cm-1_per_GPa": 3.6, "kinetic_energy_and_motion": "Y 98%"}, {"frequency_cm-1": 75, "symmetry": "Au", "allowed_in": "neither Raman nor infrared", "gruneisen_parameter": 9.3, "slope_cm-1_per_GPa": 3.9, "kinetic_energy_and_motion": "Y 98%"}, {"frequency_cm-1": 112, "symmetry": "B1u", "allowed_in": "infrared", "gruneisen_parameter": 2.4, "slope_cm-1_per_GPa": 1.5, "kinetic_energy_and_motion": "Y 59%, Sb 23%"}, {"frequency_cm-1": 118, "symmetry": "B3u", "allowed_in": "infrared", "gruneisen_parameter": 4.6, "slope_cm-1_per_GPa": 3.0, "kinetic_energy_and_motion": "Y 53%, O 22%, Sc 16%"}, {"frequency_cm-1": 123, "symmetry": "B2u", "allowed_in": "infrared", "gruneisen_parameter": 2.5, "slope_cm-1_per_GPa": 1.7, "kinetic_energy_and_motion": "Y 49%, Sb 39%"}, {"frequency_cm-1": 125, "symmetry": "Au", "allowed_in": "neither Raman nor infrared", "gruneisen_parameter": 1.1, "slope_cm-1_per_GPa": 0.8, "kinetic_energy_and_motion": "Y 72%, Sb 17%"}, {"frequency_cm-1": 126, "symmetry": "B1u", "allowed_in": "infrared", "gruneisen_parameter": 3.7, "slope_cm-1_per_GPa": 2.6, "kinetic_energy_and_motion": "Y 75%"}, {"frequency_cm-1": 163, "symmetry": "B1u", "allowed_in": "infrared", "gruneisen_parameter": 2.2, "slope_cm-1_per_GPa": 2.0, "kinetic_energy_and_motion": "Y 75%, O 17%"}, {"frequency_cm-1": 163, "symmetry": "Au", "allowed_in": "neither Raman nor infrared", "gruneisen_parameter": 2.5, "slope_cm-1_per_GPa": 2.2, "kinetic_energy_and_motion": "Sb 46%, O 32%, Y 17%"}, {"frequency_cm-1": 168, "symmetry": "B3u", "allowed_in": "infrared", "gruneisen_parameter": 1.2, "slope_cm-1_per_GPa": 1.1, "kinetic_energy_and_motion": "Y 70%, Sc 17%"}, {"frequency_cm-1": 175, "symmetry": "B2u", "allowed_in": "infrared", "gruneisen_parameter": 1.45, "slope_cm-1_per_GPa": 1.4, "kinetic_energy_and_motion": "Sb 60%, O 19%"}, {"frequency_cm-1": 177, "symmetry": "B2u", "allowed_in": "infrared", "gruneisen_parameter": 1.38, "slope_cm-1_per_GPa": 1.4, "kinetic_energy_and_motion": "Y 85%"}, {"frequency_cm-1": 187, "symmetry": "B3u", "allowed_in": "infrared", "gruneisen_parameter": 1.35, "slope_cm-1_per_GPa": 1.4, "kinetic_energy_and_motion": "Sc 58%, Sb 23%"}, {"frequency_cm-1": 193, "symmetry": "B1u", "allowed_in": "infrared", "gruneisen_parameter": 1.57, "slope_cm-1_per_GPa": 1.7, "kinetic_energy_and_motion": "O 48%, Sb 21%, Y 17%"}, {"frequency_cm-1": 200, "symmetry": "B2g", "allowed_in": "Raman", "gruneisen_parameter": 2.06, "slope_cm-1_per_GPa": 2.3, "kinetic_energy_and_motion": "O 100%"}, {"frequency_cm-1": 219, "symmetry": "Au", "allowed_in": "neither Raman nor infrared", "gruneisen_parameter": 1.14, "slope_cm-1_per_GPa": 1.4, "kinetic_energy_and_motion": "Sc 51%, O 37%"}, {"frequency_cm-1": 222, "symmetry": "B1g", "allowed_in": "Raman", "gruneisen_parameter": 1.97, "slope_cm-1_per_GPa": 2.4, "kinetic_energy_and_motion": "O 100%"}, {"frequency_cm-1": 234, "symmetry": "B2u", "allowed_in": "infrared", "gruneisen_parameter": 1.82, "slope_cm-1_per_GPa": 2.4, "kinetic_energy_and_motion": "O 52%, Sb 28%, Sc 15%"}, {"frequency_cm-1": 242, "symmetry": "B3u", "allowed_in": "infrared", "gruneisen_parameter": 0.3, "slope_cm-1_per_GPa": 0.4, "kinetic_energy_and_motion": "Sc 56%, O 35%"}, {"frequency_cm-1": 244, "symmetry": "B2g", "allowed_in": "Raman", "gruneisen_parameter": 2.09, "slope_cm-1_per_GPa": 2.9, "kinetic_energy_and_motion": "O 100%"}, {"frequency_cm-1": 248, "symmetry": "B1u", "allowed_in": "infrared", "gruneisen_parameter": 1.12, "slope_cm-1_per_GPa": 1.5, "kinetic_energy_and_motion": "O 46%, Sb 28%, Sc 19%"}, {"frequency_cm-1": 260, "symmetry": "B3u", "allowed_in": "infrared", "gruneisen_parameter": 1.78, "slope_cm-1_per_GPa": 2.6, "kinetic_energy_and_motion": "O 82%"}, {"frequency_cm-1": 264, "symmetry": "B1u", "allowed_in": "infrared", "gruneisen_parameter": 1.95, "slope_cm-1_per_GPa": 2.9, "kinetic_energy_and_motion": "O 71%, Y 16%"}, {"frequency_cm-1": 288, "symmetry": "B3g", "allowed_in": "Raman", "gruneisen_parameter": 1.42, "slope_cm-1_per_GPa": 2.3, "kinetic_energy_and_motion": "O 100%"}, {"frequency_cm-1": 299, "symmetry": "Ag", "allowed_in": "Raman", "gruneisen_parameter": 1.66, "slope_cm-1_per_GPa": 2.8, "kinetic_energy_and_motion": "O 100%"}, {"frequency_cm-1": 302, "symmetry": "B2u", "allowed_in": "infrared", "gruneisen_parameter": 1.37, "slope_cm-1_per_GPa": 2.3, "kinetic_energy_and_motion": "O 88%"}, {"frequency_cm-1": 313, "symmetry": "B1u", "allowed_in": "infrared", "gruneisen_parameter": 1.49, "slope_cm-1_per_GPa": 2.6, "kinetic_energy_and_motion": "Y 55%, O 35%"}, {"frequency_cm-1": 321, "symmetry": "B3u", "allowed_in": "infrared", "gruneisen_parameter": 1.48, "slope_cm-1_per_GPa": 2.7, "kinetic_energy_and_motion": "O 91%"}, {"frequency_cm-1": 329, "symmetry": "B2u", "allowed_in": "infrared", "gruneisen_parameter": 1.57, "slope_cm-1_per_GPa": 2.9, "kinetic_energy_and_motion": "O 90%"}, {"frequency_cm-1": 330, "symmetry": "Au", "allowed_in": "neither Raman nor infrared", "gruneisen_parameter": 1.3, "slope_cm-1_per_GPa": 2.4, "kinetic_energy_and_motion": "O 92%"}, {"frequency_cm-1": 340, "symmetry": "Ag", "allowed_in": "Raman", "gruneisen_parameter": 1.73, "slope_cm-1_per_GPa": 3.3, "kinetic_energy_and_motion": "O 100%"}, {"frequency_cm-1": 346, "symmetry": "B1u", "allowed_in": "infrared", "gruneisen_parameter": 1.12, "slope_cm-1_per_GPa": 2.2, "kinetic_energy_and_motion": "Sc 49%, Sb 23%, Y 20%"}, {"frequency_cm-1": 348, "symmetry": "B3g", "allowed_in": "Raman", "gruneisen_parameter": 1.55, "slope_cm-1_per_GPa": 3.0, "kinetic_energy_and_motion": "O 100%"}, {"frequency_cm-1": 352, "symmetry": "B2u", "allowed_in": "infrared", "gruneisen_parameter": 1.52, "slope_cm-1_per_GPa": 3.0, "kinetic_energy_and_motion": "O 69%, Sc 18%"}, {"frequency_cm-1": 358, "symmetry": "B1g", "allowed_in": "Raman", "gruneisen_parameter": 1.48, "slope_cm-1_per_GPa": 3.0, "kinetic_energy_and_motion": "O 100%"}, {"frequency_cm-1": 380, "symmetry": "B1u", "allowed_in": "infrared", "gruneisen_parameter": 1.63, "slope_cm-1_per_GPa": 3.5, "kinetic_energy_and_motion": "O 43%, Sc 35%, Y 17%"}, {"frequency_cm-1": 394, "symmetry": "B3u", "allowed_in": "infrared", "gruneisen_parameter": 1.76, "slope_cm-1_per_GPa": 3.9, "kinetic_energy_and_motion": "O 56%, Sb 21%"}, {"frequency_cm-1": 396, "symmetry": "B3g", "allowed_in": "Raman", "gruneisen_parameter": 1.5, "slope_cm-1_per_GPa": 3.3, "kinetic_energy_and_motion": "O 100%"}, {"frequency_cm-1": 420, "symmetry": "B2u", "allowed_in": "infrared", "gruneisen_parameter": 1.57, "slope_cm-1_per_GPa": 3.7, "kinetic_energy_and_motion": "O 54%, Sc 34%; stretches Sc–O"}, {"frequency_cm-1": 422, "symmetry": "Ag", "allowed_in": "Raman", "gruneisen_parameter": 1.28, "slope_cm-1_per_GPa": 3.0, "kinetic_energy_and_motion": "O 100%"}, {"frequency_cm-1": 423, "symmetry": "B1u", "allowed_in": "infrared", "gruneisen_parameter": 1.09, "slope_cm-1_per_GPa": 2.6, "kinetic_energy_and_motion": "O 74%, Sc 20%"}, {"frequency_cm-1": 431, "symmetry": "B2g", "allowed_in": "Raman", "gruneisen_parameter": 1.28, "slope_cm-1_per_GPa": 3.1, "kinetic_energy_and_motion": "O 100%"}, {"frequency_cm-1": 441, "symmetry": "Au", "allowed_in": "neither Raman nor infrared", "gruneisen_parameter": 1.31, "slope_cm-1_per_GPa": 3.2, "kinetic_energy_and_motion": "O 38%, Sc 33%, Sb 23%; stretches Sc–O"}, {"frequency_cm-1": 444, "symmetry": "B1u", "allowed_in": "infrared", "gruneisen_parameter": 1.11, "slope_cm-1_per_GPa": 2.7, "kinetic_energy_and_motion": "O 55%, Sc 19%, Sb 16%"}, {"frequency_cm-1": 449, "symmetry": "B3u", "allowed_in": "infrared", "gruneisen_parameter": 1.86, "slope_cm-1_per_GPa": 4.7, "kinetic_energy_and_motion": "O 88%"}, {"frequency_cm-1": 474, "symmetry": "B1u", "allowed_in": "infrared", "gruneisen_parameter": 0.98, "slope_cm-1_per_GPa": 2.6, "kinetic_energy_and_motion": "O 69%, Sb 24%"}, {"frequency_cm-1": 497, "symmetry": "Ag", "allowed_in": "Raman", "gruneisen_parameter": 1.05, "slope_cm-1_per_GPa": 2.9, "kinetic_energy_and_motion": "O 100%"}, {"frequency_cm-1": 504, "symmetry": "B3u", "allowed_in": "infrared", "gruneisen_parameter": 1.32, "slope_cm-1_per_GPa": 3.7, "kinetic_energy_and_motion": "O 86%; stretches Sc–O"}, {"frequency_cm-1": 507, "symmetry": "B3g", "allowed_in": "Raman", "gruneisen_parameter": 1.18, "slope_cm-1_per_GPa": 3.3, "kinetic_energy_and_motion": "O 100%"}, {"frequency_cm-1": 520, "symmetry": "B2g", "allowed_in": "Raman", "gruneisen_parameter": 1.8, "slope_cm-1_per_GPa": 5.2, "kinetic_energy_and_motion": "O 100%; stretches Sc–O"}, {"frequency_cm-1": 540, "symmetry": "Ag", "allowed_in": "Raman", "gruneisen_parameter": 1.18, "slope_cm-1_per_GPa": 3.6, "kinetic_energy_and_motion": "O 100%"}, {"frequency_cm-1": 570, "symmetry": "B2g", "allowed_in": "Raman", "gruneisen_parameter": 1.22, "slope_cm-1_per_GPa": 3.9, "kinetic_energy_and_motion": "O 100%"}, {"frequency_cm-1": 595, "symmetry": "B1g", "allowed_in": "Raman", "gruneisen_parameter": 1.51, "slope_cm-1_per_GPa": 5.0, "kinetic_energy_and_motion": "O 100%; stretches Sb–O and Sc–O"}, {"frequency_cm-1": 625, "symmetry": "B3g", "allowed_in": "Raman", "gruneisen_parameter": 1.44, "slope_cm-1_per_GPa": 5.0, "kinetic_energy_and_motion": "O 100%; stretches Sb–O"}, {"frequency_cm-1": 633, "symmetry": "B1u", "allowed_in": "infrared", "gruneisen_parameter": 1.41, "slope_cm-1_per_GPa": 5.0, "kinetic_energy_and_motion": "O 92%; stretches Sb–O"}, {"frequency_cm-1": 651, "symmetry": "B2u", "allowed_in": "infrared", "gruneisen_parameter": 1.36, "slope_cm-1_per_GPa": 4.9, "kinetic_energy_and_motion": "O 91%; stretches Sb–O"}, {"frequency_cm-1": 672, "symmetry": "B3u", "allowed_in": "infrared", "gruneisen_parameter": 1.47, "slope_cm-1_per_GPa": 5.5, "kinetic_energy_and_motion": "O 93%; stretches Sb–O and Sc–O"}, {"frequency_cm-1": 706, "symmetry": "Au", "allowed_in": "neither Raman nor infrared", "gruneisen_parameter": 1.43, "slope_cm-1_per_GPa": 5.6, "kinetic_energy_and_motion": "O 94%; stretches Sb–O"}, {"frequency_cm-1": 727, "symmetry": "B2g", "allowed_in": "Raman", "gruneisen_parameter": 1.23, "slope_cm-1_per_GPa": 5.0, "kinetic_energy_and_motion": "O 100%; stretches Sc–O and Sb–O"}, {"frequency_cm-1": 763, "symmetry": "Ag", "allowed_in": "Raman", "gruneisen_parameter": 1.2, "slope_cm-1_per_GPa": 5.1, "kinetic_energy_and_motion": "O 100%; stretches Sb–O and Sc–O"}, {"frequency_cm-1": 774, "symmetry": "B2u", "allowed_in": "infrared", "gruneisen_parameter": 1.28, "slope_cm-1_per_GPa": 5.5, "kinetic_energy_and_motion": "O 96%; stretches Sb–O"}, {"frequency_cm-1": 812, "symmetry": "B3g", "allowed_in": "Raman", "gruneisen_parameter": 1.12, "slope_cm-1_per_GPa": 5.1, "kinetic_energy_and_motion": "O 100%; stretches Sb–O"}], "bulk_modulus_GPa": 179, "percent_change_of_axes_for_1_percent_of_volume": {"a": 0.38, "b": 0.29, "c": 0.33}}, "structure": {"cell": {"a": 7.274, "b": 7.374, "c": 10.327}, "sites": [["Y", "4a", 0, 0, 0], ["Y", "4c", 0.25, 0.25, 0.25], ["Sc", "4d", 0.25, 0.25, 0.75], ["Sb", "4b", 0, 0, 0.5], ["O", "4e", 0, 0.25, 0.1293], ["O", "4e", 0, 0.25, 0.4281], ["O", "4e", 0, 0.25, 0.8495], ["O", "16j", 0.2006, 0.0291, 0.6255]], "relaxed_in": "r²SCAN", "starting_structure": "a guess, made by putting other elements into another crystal's structure, and relaxing or resizing it with learned potentials"}, "ground_state": {"method": "r²SCAN", "program": "dft", "energy_above_hull_meV_per_atom": 0, "magnetic_order": "none"}, "notes_on_the_results": {"notes": ["A separate calculation of its harmonic spectrum, by frozen waves, found no imaginary mode at its own wavevectors."]}, "run_times": {"this_property": ["r²SCAN relaxation in a fixed cell, 6 runs (22 atoms, 5×5×5 k-mesh): from 9 s (1 step) to 18 s (3 steps) on 16 vCPUs (AMD EPYC), summing to 83 s.", "r²SCAN DFPT Γ-point phonons with their ground state, 3 runs (22 atoms, 45 k-points): 54 to 94 s each on 16 vCPUs (Intel Xeon), summing to 3.5 min.", "Together these used 77 vCPU-minutes."]}}